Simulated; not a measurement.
{"formula": "Ru4Al3Si", "space_group": "P4/mmm", "property": "electric field gradients and quadrupole couplings", "method": {"name": "r²SCAN", "program": "dft", "known_error": "In our tests on 74 crystals, 83 quadrupole couplings of various elements lay typically 10% from the measured ones, and within 25% four times in five, though small ones can be far off."}, "notes": ["The gradients are for atoms at rest. Vzz is the tensor's principal value of largest size. A coupling is the size of eQVzz/h, for the isotope's tabulated quadrupole moment Q (Stone, IAEA, INDC(NDS)-0833, 2021). A site's number counts its element's sites in the structure's order."], "caution": "Some of these results are doubtful; see the notes after them.", "structure": {"cell": {"a": 2.954, "c": 11.905}, "sites": [["Ru", "2g", 0, 0, 0.1268], ["Ru", "2g", 0, 0, 0.3831], ["Al", "1c", 0.5, 0.5, 0], ["Al", "2h", 0.5, 0.5, 0.2505], ["Si", "1d", 0.5, 0.5, 0.5]], "relaxed_in": "r²SCAN", "starting_structure": "a calculated one from the Alexandria database"}, "values": {"sites": {"Ru1": {"Vzz_1e21_V_per_m2": 1.31, "asymmetry": 0.0, "isotope": "101Ru", "quadrupole_coupling_size_MHz": 14.6, "highest_NQR_line_MHz": 4.37}, "Ru2": {"Vzz_1e21_V_per_m2": -1.67, "asymmetry": 0.0, "isotope": "101Ru", "quadrupole_coupling_size_MHz": 18.6, "highest_NQR_line_MHz": 5.59}, "Al1": {"Vzz_1e21_V_per_m2": -0.02}, "Al2": {"Vzz_1e21_V_per_m2": 0.35, "asymmetry": 0.0, "Vzz_axis": "along c", "isotope": "27Al", "quadrupole_coupling_size_MHz": 1.25, "highest_NQR_line_MHz": 0.376}, "Si": {"Vzz_1e21_V_per_m2": -0.64, "asymmetry": 0.0}}}, "ground_state": {"method": "r²SCAN", "program": "dft", "energy_above_hull_meV_per_atom": 13, "magnetic_order": "none"}, "notes_on_the_results": {"notes": ["At Al1, a coarser mesh of k-points changes the gradient by 160%.", "By Löwdin's projections, Al1's p orbital along the axis of Vzz holds 0.71 electrons, and the two across it 0.71 each on average; Al2's p orbital along the axis of Vzz holds 0.70 electrons, and the two across it 0.72 each on average. These counts move charge from anions to cations, so they compare only between sites with like neighbours, and to about 0.03 electron. In our tests an imbalance of under 0.2 electron followed the gradient poorly.", "At Ru1, Ru2 and Si, a coarser mesh of k-points may change the gradient by up to a quarter, or by 0.04 × 10²¹ V/m² where it is small.", "At Al1 the asymmetry comes out as 0.00, with Vzz along c, and 27Al's coupling and highest NQR line as 0.065 and 0.02 MHz. Only Vzz is given as a value, and it shows only that the gradient is near zero, since in a metal so small a one may be mostly the k-mesh's noise.", "The remaining notes are on the crystal's structure and ground state.", "The crystal lies 13 meV per atom above another structure of this formula, one built by analogy with a form of V₃Ru₄Si, in space group R-3m."]}, "run_times": {"this_property": ["r²SCAN single point with electric field gradients (8 atoms, 3,920 k-points): 14 s on 16 vCPUs (AMD EPYC).", "r²SCAN single point with electric field gradients (8 atoms, 1,800 k-points): 19 s on 4 vCPUs (AMD EPYC).", "r²SCAN single point (8 atoms, 864 k-points): 17 s on 4 vCPUs (AMD EPYC).", "Together these used 6.1 vCPU-minutes."]}}